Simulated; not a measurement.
{"formula": "BaGaN", "space_group": "C2/m", "property": "relaxed structure and formation energy", "method": {"name": "r²SCAN", "program": "dft", "known_error": "On compounds other than oxides and halides in our tests, it missed measured formation enthalpies by 0.06 eV per atom and volumes by 1.6% on average. Its competing phases and elements may have used any of our builds. Put on one zero, their energies agreed within 0.13 meV per atom in nine of ten, but about one magnetic run in fifty ended in another state."}, "notes": ["A learned potential took the relaxation's first steps, and DFT finished it. No distortion of lower symmetry was looked for, except any that an order of spins or orbitals brings, so the crystal may be unstable against one.", "The hull is built from a list of measured and predicted phases of these elements, in the same method. Most of those were relaxed by a learned potential and then loosely by DFT, which in a few left the potential's cell as it was.", "The states at the Fermi level are averaged over about 0.1 eV.", "The formation energy is relative to bcc Ba, α-Ga and N₂ molecules."], "caution": "Some of these results are doubtful; see the notes after them.", "structure": {"cell": {"a": 7.66, "b": 4.307, "c": 8.79, "beta": 102.98}, "sites": [["Ba", "4i", 0.0803, 0, 0.3043], ["Ga", "4i", 0.3347, 0, 0.9997], ["N", "4i", 0.4205, 0, 0.4646]], "relaxed_in": "r²SCAN", "before_relaxation": {"source": "a calculated one from the Alexandria database", "space_group": "C2/m", "cell": {"a": 7.781, "b": 4.348, "c": 8.855, "beta": 103.82}, "sites": [["Ba", "4i", 0.0841, 0, 0.3052], ["Ga", "4i", 0.3355, 0, 0.9994], ["N", "4i", 0.4209, 0, 0.4645]]}}, "values": {"formation_energy_eV_per_atom": -0.63, "energy_above_hull_meV_per_atom": 53, "cohesive_energy_eV_per_atom": 3.85, "band_gap_eV": 0.0, "states_at_fermi_level_per_eV_per_atom": 0.24, "unenhanced_sommerfeld_coefficient_mJ_per_K2_per_mol_of_atoms": 0.57, "density_g_per_cm3": 5.2, "volume_Å3_per_atom": 23.55, "magnetic_order": "antiferromagnetic", "kind_of_order_is_decided_in_this_method": true, "net_moment_μB_per_formula_unit": 0.0, "dimensions_of_bonding": 3, "is_polar": false, "nearest_neighbours_Å": {"N–N": 1.24, "Ga–Ga": 2.52, "Ba–N": 2.67}, "neighbours": {"Ba": "5 N (1 at 2.67, 2 at 2.96 and 2 at 2.98 Å) and 6 Ga at 3.60 to 3.67 Å", "Ga": "3 Ga (2 at 2.52 and 1 at 2.53 Å) and 6 Ba at 3.60 to 3.67 Å", "N": "1 N at 1.24 Å and 5 Ba (1 at 2.67, 2 at 2.96 and 2 at 2.98 Å)"}, "shortest_distances_of_other_pairs_Å": {"Ba–Ba": 3.9}, "lowest_mixture_of_other_formulas": [{"formula": "Ba3Ga2N4", "space_group": "Pnna", "share_of_atoms": 0.75, "formation_energy_eV_per_atom": -0.719, "structure_is_from": "the Materials Project"}, {"formula": "BaGa2", "space_group": "P6/mmm", "share_of_atoms": 0.25, "formation_energy_eV_per_atom": -0.577, "structure_is_from": "the Materials Project"}], "energy_above_that_mixture_meV_per_atom": 53}, "notes_on_the_results": {"notes": ["Through its 5 N, Ba shares a face with 1 Ba, edges with 6 Ba, and corners with 4 Ba (Ba–N–Ba 102°). That count leaves out Ga.", "Learned potentials relaxed some other structures of this formula and put them higher, and DFT didn't calculate them, so one may still be lower. The nearest is in space group P4/nmm, and is estimated to lie about 35 meV per atom higher.", "The relaxed crystal is itself among the listed phases, one from Alexandria.", "Only some starts reach its moments, and DFT often gives such a metal moments that the real one lacks, so this one's may not be real.", "Its electrons could fill whole bands, but these overlap the next by at least 0.80 eV."]}, "run_times": {"relaxation_and_ground_state": ["The learned potential PET-MAD, first guess at the structure, which DFT may not use (6 atoms): 10 s on 4 vCPUs (AMD EPYC).", "r²SCAN single point, 9 runs: from 9 s (6 atoms, 240 k-points, light settings) to 28 s (6 atoms, 720 k-points) on 4 vCPUs (Intel Xeon), summing to 2.4 min.", "r²SCAN single point (12 atoms, 128 k-points, spin-polarised, light settings): 14 s on 16 vCPUs (Intel Xeon).", "r²SCAN single point (12 atoms, 320 k-points, spin-polarised): 3 s on one H100 GPU.", "r²SCAN relaxation, 2 runs: 9 s (6 atoms, 288 k-points, 6 steps) and 11 s (12 atoms, 140 k-points, spin-polarised, 5 steps) on 16 vCPUs.", "r²SCAN single point with band energies (12 atoms, 320 k-points, bands at 234 k-points, spin-polarised): 24 s on 16 vCPUs (AMD EPYC).", "Together these used 26 vCPU-minutes and 3 s of an H100."]}}